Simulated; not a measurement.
{"formula": "Mg3ZnO4", "space_group": "Pmmm", "property": "electronic permittivity and Born charges", "method": {"name": "HSE06 perturbation theory, with the ions held, on the structure from r²SCAN", "program": "dft", "known_error": "In our tests of HSE06 on 19 crystals without moments, the electronic permittivity was typically 2% from the measured one, and at worst 35% too low."}, "notes": ["The indices and the reflectance, at normal incidence, hold well below the gap and above the vibrations, and the polarisability is by Clausius and Mossotti's relation. A single permittivity is a mean over directions, and the single index and the reflectance follow from the mean electronic permittivity. The principal indices are listed lowest first, and the birefringence is their spread.", "Tensors have x along a and y in the plane of a and b, and a Born tensor is that of the atom at its site's listed position, with a row for each direction of the field. An element's sites are numbered in the structure's order.", "The structure's stability wasn't tested in HSE06.", "The remaining notes are on the crystal's structure and ground state.", "The gap in r²SCAN is typically 20 to 30% too narrow, by our tests."], "structure": {"cell": {"a": 2.988, "b": 4.219, "c": 5.968}, "sites": [["Mg", "1a", 0, 0, 0], ["Mg", "2t", 0.5, 0.5, 0.2501], ["Zn", "1c", 0, 0, 0.5], ["O", "1e", 0, 0.5, 0], ["O", "1g", 0, 0.5, 0.5], ["O", "2s", 0.5, 0, 0.2447]], "relaxed_in": "r²SCAN", "starting_structure": "a calculated one from the Alexandria database"}, "values": {"electronic_permittivity": 3.29, "refractive_index": 1.81, "principal_refractive_indices": [1.807, 1.813, 1.824], "birefringence": 0.017, "reflectance_below_the_gap": 0.084, "electronic_polarisability_Å3_per_formula_unit": 7.78, "electronic_permittivity_tensor": [[3.29, 0, 0], [0, 3.33, 0], [0, 0, 3.27]], "born_charges_e": [{"site": "Mg1", "mean": 2.07, "tensor": [[2.01, 0, 0], [0, 1.98, 0], [0, 0, 2.21]]}, {"site": "Mg2", "mean": 2.01, "tensor": [[2.0, 0, 0], [0, 2.02, 0], [0, 0, 2.0]]}, {"site": "Zn", "mean": 2.28, "tensor": [[2.34, 0, 0], [0, 2.38, 0], [0, 0, 2.11]]}, {"site": "O1", "mean": -2.03, "tensor": [[-2.01, 0, 0], [0, -2.01, 0], [0, 0, -2.09]]}, {"site": "O2", "mean": -2.07, "tensor": [[-1.93, 0, 0], [0, -2.44, 0], [0, 0, -1.85]]}, {"site": "O3", "mean": -2.12, "tensor": [[-2.21, 0, 0], [0, -1.97, 0], [0, 0, -2.19]]}]}, "ground_state": {"method": "r²SCAN", "program": "dft", "energy_above_hull_meV_per_atom": 23, "magnetic_order": "none"}, "run_times": {"this_property": ["HSE06 single point (8 atoms, 36 k-points): 6 s on 16 vCPUs (AMD EPYC).", "HSE06 DFPT permittivity and Born charges with their ground state (8 atoms, 36 k-points, 144-point k-mesh for the field's response in a reduced basis, 480-point k-mesh for the sum of the electric susceptibility, 24-point k-mesh for the exact exchange in that response): 6.9 min on 16 vCPUs (AMD EPYC).", "Together these used 1.9 vCPU-hours."]}}